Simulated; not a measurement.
{"material": "amorphous SiO₂/largely crystalline HfO₂ with an oxide layer of 50% Lu and 50% Pm", "family": "dipole layers between amorphous silica and largely crystalline hafnia", "design": {"dopant": "Lu", "codopant": "Pm", "share": 50}, "added_cations_1e14_per_cm2": {"Lu": 3.63, "Pm": 3.63}, "method": "Learned potentials made this structure. NEP89 quenched the two films, and PET-MAD relaxed them, and then, with every mass set to 25 u, melted the middle of the stack at 5000 K, held it at 3200 K for 4.5 ps, cooled it to 1400 K in 9 ps and then to 100 K, and relaxed it. r²SCAN in our DFT code at 500 eV (PAW, Γ point, dipole correction) then relaxed it for up to 12 steps, towards 0.12 eV/Å. Atoms tagged 0 stayed where the potentials put them, and those tagged 2 moved as one body. The undoped stacks' and crystalline oxides' values were calculated beforehand in our DFT code, with the same PAW files. A threshold shift is the vacuum step of a blank, which is the same stack with a layer of HfO₂, less this stack's. The learned potential is poor for open 4f shells, so it melted La in place of Pm, and only the DFT relaxation tells the two apart. There Pm is trivalent, with its 4f electrons held in the core, so their levels are left out of the gap.", "check_against_measurements": "This method missed its check: for six elements, differences between mean shifts were 0.32 V off, where 0.25 was allowed and predicting no change gives 0.44. That supports a large change's direction, and not its size. The other quantities are unchecked. No measured shift was compared for Lu. No measured shift was compared for Pm.", "limits": "There is no silicon channel, gate metal or fixed charge, and the layer was put at the interface by hand. The potentials have no explicit long-range electrostatics. PET-MAD's energies favour large dipoles more than r²SCAN's do, so it probably exaggerates differences between layers. The slab's free faces can set its gap. The melt's height is fixed by an assumed volume for each oxide, which the added thickness mostly repeats.", "note": "This is one small glass. Its step scatters from glass to glass by 0.6 to 1.2 V, depending on the layer, so only the mean of many is a prediction. A state's shares are as our DFT code divides it among the atoms, and another division would give other shares.", "caution": "Some of these results are doubtful; see the notes after them.", "zero_of_the_shifts": "The blank only adds HfO₂ to HfO₂, which should shift nothing, yet its vacuum step lies 0.26 ± 0.05 V from that of the stack with no layer, for an unknown cause. So the zero of these shifts is unsure by about that much, and those from the blank were mostly more negative than the measured ones.", "threshold_shift_of_all_cells_V": {"mean": -0.48, "standard_error": 0.073, "cells": 127, "mean_from_the_stack_with_no_layer": -0.215}, "r2SCAN": {"vacuum_step_hafnia_less_silica_eV": -2.299, "slab_gap_eV": 3.298, "highest_filled_state_shares": {"O": 0.87, "Si": 0.01, "Hf": 0.0, "Pm": 0.04, "Lu": 0.08}, "lowest_empty_state_shares": {"O": 0.44, "Si": 0.0, "Hf": 0.51, "Pm": 0.04, "Lu": 0.01}, "threshold_shift_V": 0.508, "largest_force_left_eV_per_angstrom": 0.113, "dopants": {"Lu": {"effective_coordination_number": 5.15, "oxygen_bond_angstrom": 2.209, "share_of_its_oxygens_on_Si": 0.59, "share_of_its_oxygens_on_Hf": 0.45}, "Pm": {"effective_coordination_number": 4.63, "oxygen_bond_angstrom": 2.322, "share_of_its_oxygens_on_Si": 0.37, "share_of_its_oxygens_on_Hf": 0.58}}, "Si_O_Si_bridges": 40, "oxygens_on_one_Si": 16, "O_O_bonds": 0}, "structure_from_the_learned_potentials": {"cell_angstrom": [10.5, 10.5, 29.0], "elements": "O O Si O Si O Si O O O O Si O Si O O Si O O O O O O Si O O O O Si O O O Si Si Si O O Si O O Si O Si O O Si Si O O Si O Si Si O Si Si O O O O O O O O O O O Si O O Si Si Hf O O Hf O Hf Hf O O O O O O Hf O Hf O O O O O Hf Hf O Hf Hf O O Hf Hf O O Hf Hf Hf O O Hf O Hf O O O O O O Hf Hf O O O Hf O Hf O O O O O O O O O O O O Hf O O O Hf Hf O Pm Lu O Pm Pm O O O O Lu O O Lu O O O Lu Pm O", "tags": "11100011000100101010111111001111011110100100110001010000101110011011010122222211221222221121222212211121121121211122221212121121112111112112112111111111111111111111", "positions_angstrom": [[7.198, 2.989, 10.321], [3.083, 5.105, 10.423], [1.622, 7.996, 11.168], [10.055, 2.446, 9.009], [4.059, 4.326, 6.059], [10.076, 6.903, 7.851], [3.23, 5.723, 11.931], [6.877, 0.918, 12.04], [9.13, 8.247, 5.972], [6.52, 6.773, 7.814], [8.006, 0.011, 5.904], [4.688, 8.152, 11.266], [5.602, 4.932, 5.993], [1.937, 6.441, 5.751], [1.202, 7.375, 9.768], [5.473, 0.71, 6.642], [3.369, 3.538, 14.405], [7.048, 4.171, 8.046], [9.802, 6.87, 11.68], [9.766, 10.467, 7.757], [9.147, 0.219, 10.196], [5.504, 8.031, 9.881], [3.309, 0.682, 10.495], [3.162, 1.808, 9.412], [5.408, 5.116, 9.63], [8.112, 7.877, 9.794], [3.003, 5.303, 5.213], [2.064, 6.485, 7.377], [10.23, 0.064, 11.394], [8.788, 2.645, 12.427], [1.928, 2.824, 9.581], [4.572, 6.66, 12.03], [3.913, 1.186, 6.486], [8.307, 6.94, 11.134], [6.892, 4.436, 9.66], [5.242, 9.327, 12.208], [1.878, 6.679, 12.192], [9.46, 9.825, 6.267], [0.063, 1.927, 14.46], [7.665, 1.368, 8.099], [1.809, 9.397, 6.009], [7.752, 5.474, 10.581], [6.841, 5.403, 6.991], [6.835, 9.361, 8.018], [3.263, 4.748, 13.257], [0.514, 2.767, 10.345], [6.793, 7.977, 8.873], [0.389, 10.054, 5.483], [3.007, 0.001, 5.776], [7.248, 2.489, 11.863], [3.948, 2.685, 5.767], [3.998, 4.442, 9.19], [1.074, 7.456, 8.212], [0.328, 6.162, 5.446], [9.141, 1.09, 8.773], [9.542, 6.713, 6.324], [7.739, 1.068, 17.168], [3.537, 4.511, 7.54], [4.38, 2.892, 9.554], [8.618, 5.2, 13.688], [2.338, 3.473, 15.67], [3.166, 1.264, 7.931], [1.465, 8.93, 7.572], [0.306, 4.032, 11.257], [3.133, 8.526, 10.999], [2.218, 7.992, 5.247], [9.385, 0.095, 12.853], [9.258, 1.614, 13.561], [8.254, 5.712, 6.211], [0.595, 1.416, 11.323], [6.946, 0.243, 7.148], [4.558, 9.624, 14.935], [9.632, 8.777, 23.349], [2.629, 2.28, 21.781], [7.878, 4.684, 23.776], [7.881, 0.87, 22.261], [9.627, 2.282, 21.778], [4.38, 0.87, 22.264], [6.311, 2.165, 15.886], [9.473, 8.761, 17.99], [2.629, 7.528, 21.764], [0.88, 9.922, 23.781], [6.42, 9.399, 18.195], [7.884, 9.926, 23.782], [9.631, 5.001, 21.961], [6.131, 8.779, 23.353], [6.129, 10.255, 21.972], [0.882, 6.116, 22.244], [9.546, 5.999, 17.943], [2.564, 0.5, 17.583], [4.377, 9.926, 23.787], [9.998, 0.881, 18.493], [9.636, 7.528, 21.761], [2.631, 3.533, 23.362], [6.13, 3.537, 23.357], [7.878, 2.24, 23.733], [2.496, 7.498, 19.389], [9.629, 3.534, 23.36], [9.632, 10.255, 21.966], [0.661, 9.249, 11.535], [6.519, 8.245, 16.378], [7.614, 5.317, 17.697], [4.382, 2.238, 23.738], [4.521, 3.641, 19.592], [6.112, 7.798, 19.694], [0.881, 0.869, 22.26], [8.204, 10.3, 18.769], [7.625, 6.585, 15.976], [0.88, 7.48, 23.72], [9.621, 7.427, 19.619], [0.881, 4.678, 23.778], [9.515, 1.512, 16.38], [5.576, 0.414, 14.657], [5.363, 1.702, 17.644], [6.13, 5.002, 21.956], [7.883, 7.486, 23.715], [6.126, 2.281, 21.777], [2.632, 4.998, 21.964], [2.851, 4.527, 19.765], [7.881, 6.119, 22.242], [4.193, 6.295, 20.19], [4.382, 4.682, 23.778], [8.116, 1.58, 14.741], [2.63, 8.777, 23.352], [7.952, 9.111, 15.338], [0.93, 9.851, 18.038], [0.876, 2.235, 23.734], [2.609, 5.737, 18.212], [9.991, 3.257, 17.061], [4.663, 0.876, 20.071], [6.132, 7.531, 21.763], [4.186, 8.725, 19.358], [0.315, 10.432, 16.118], [5.484, 8.28, 14.582], [0.902, 8.893, 19.849], [7.457, 3.732, 18.986], [4.384, 7.485, 23.715], [6.178, 6.763, 17.982], [5.994, 2.426, 19.607], [2.63, 10.253, 21.968], [7.754, 1.188, 20.118], [1.362, 3.513, 19.001], [4.381, 6.117, 22.243], [4.375, 10.476, 18.291], [7.391, 7.553, 12.354], [9.858, 7.578, 15.801], [10.493, 5.305, 12.886], [3.125, 10.019, 14.364], [4.49, 1.106, 12.283], [9.699, 3.133, 19.504], [6.158, 3.332, 12.687], [4.862, 3.39, 15.02], [1.738, 8.122, 17.551], [0.552, 5.856, 15.143], [1.114, 4.726, 16.905], [7.875, 6.298, 20.024], [2.942, 2.181, 13.634], [7.144, 9.514, 13.258], [7.955, 8.776, 20.074], [0.89, 6.237, 20.153], [4.584, 9.346, 16.538], [1.997, 1.108, 15.278], [6.61, 5.411, 13.85], [7.112, 3.918, 16.3]]}, "structure_after_r2SCAN": {"cell_angstrom": [10.5, 10.5, 29.0], "elements": "O O Si O Si O Si O O O O Si O Si O O Si O O O O O O Si O O O O Si O O O Si Si Si O O Si O O Si O Si O O Si Si O O Si O Si Si O Si Si O O O O O O O O O O O Si O O Si Si Hf O O Hf O Hf Hf O O O O O O Hf O Hf O O O O O Hf Hf O Hf Hf O O Hf Hf O O Hf Hf Hf O O Hf O Hf O O O O O O Hf Hf O O O Hf O Hf O O O O O O O O O O O O Hf O O O Hf Hf O Pm Lu O Pm Pm O O O O Lu O O Lu O O O Lu Pm O", "tags": "11100011000100101010111111001111011110100100110001010000101110011011010122222211221222221121222212211121121121211122221212121121112111112112112111111111111111111111", "positions_angstrom": [[7.023, 3.002, 10.28], [3.006, 5.144, 10.358], [1.58, 8.022, 11.125], [10.055, 2.446, 9.009], [4.059, 4.326, 6.059], [10.076, 6.903, 7.851], [3.136, 5.762, 11.857], [6.739, 0.914, 11.924], [9.13, 8.247, 5.972], [6.52, 6.773, 7.814], [8.006, 0.011, 5.904], [4.62, 8.148, 11.185], [5.602, 4.932, 5.993], [1.937, 6.441, 5.751], [1.096, 7.371, 9.77], [5.473, 0.71, 6.642], [3.179, 3.548, 14.264], [7.048, 4.171, 8.046], [9.71, 6.925, 11.737], [9.766, 10.467, 7.757], [9.122, 0.2, 10.168], [5.484, 8.023, 9.844], [3.235, 0.67, 10.479], [3.126, 1.81, 9.408], [5.356, 5.143, 9.608], [8.091, 7.879, 9.818], [3.003, 5.303, 5.213], [2.064, 6.485, 7.377], [10.199, 0.065, 11.357], [8.692, 2.616, 12.221], [1.898, 2.829, 9.569], [4.504, 6.666, 11.976], [3.913, 1.186, 6.486], [8.234, 6.928, 11.145], [6.83, 4.46, 9.635], [5.118, 9.357, 12.116], [1.826, 6.74, 12.166], [9.46, 9.825, 6.267], [-0.099, 1.99, 14.308], [7.665, 1.368, 8.099], [1.809, 9.397, 6.009], [7.7, 5.464, 10.583], [6.841, 5.403, 6.991], [6.835, 9.361, 8.018], [3.121, 4.769, 13.155], [0.493, 2.78, 10.34], [6.793, 7.977, 8.873], [0.389, 10.054, 5.483], [3.007, 0.001, 5.776], [7.117, 2.484, 11.794], [3.948, 2.685, 5.767], [3.954, 4.45, 9.177], [1.074, 7.456, 8.212], [0.328, 6.162, 5.446], [9.141, 1.09, 8.773], [9.542, 6.713, 6.324], [7.524, 1.099, 16.923], [3.537, 4.511, 7.54], [4.328, 2.906, 9.589], [8.515, 5.052, 13.552], [2.058, 3.478, 15.453], [3.166, 1.264, 7.931], [1.465, 8.93, 7.572], [0.293, 4.05, 11.243], [3.084, 8.499, 10.843], [2.218, 7.992, 5.247], [9.293, 0.08, 12.776], [9.13, 1.628, 13.386], [8.254, 5.712, 6.211], [0.543, 1.431, 11.327], [6.946, 0.243, 7.148], [4.341, 9.596, 14.684], [9.362, 8.802, 23.054], [2.358, 2.305, 21.485], [7.607, 4.709, 23.481], [7.61, 0.895, 21.966], [9.356, 2.307, 21.482], [4.109, 0.895, 21.969], [6.123, 2.199, 15.616], [9.239, 8.799, 17.736], [2.358, 7.553, 21.469], [0.61, 9.947, 23.486], [6.16, 9.42, 17.938], [7.613, 9.951, 23.487], [9.36, 5.026, 21.666], [5.86, 8.804, 23.058], [5.858, 10.28, 21.676], [0.611, 6.14, 21.949], [9.317, 6.077, 17.652], [2.333, 0.532, 17.294], [4.106, 9.95, 23.491], [9.774, 0.899, 18.262], [9.365, 7.553, 21.466], [2.36, 3.558, 23.067], [5.859, 3.562, 23.062], [7.607, 2.265, 23.438], [2.245, 7.512, 19.086], [9.358, 3.559, 23.064], [9.361, 10.28, 21.67], [0.65, 9.278, 11.526], [6.267, 8.241, 16.146], [7.4, 5.329, 17.438], [4.111, 2.263, 23.442], [4.239, 3.652, 19.304], [5.838, 7.817, 19.407], [0.61, 0.894, 21.964], [7.954, 10.31, 18.493], [7.407, 6.596, 15.717], [0.61, 7.504, 23.424], [9.37, 7.451, 19.344], [0.61, 4.703, 23.482], [9.314, 1.544, 16.167], [5.383, 0.386, 14.462], [5.161, 1.706, 17.382], [5.86, 5.026, 21.661], [7.612, 7.511, 23.42], [5.855, 2.306, 21.482], [2.361, 5.023, 21.668], [2.557, 4.524, 19.505], [7.61, 6.144, 21.947], [3.924, 6.313, 19.9], [4.111, 4.707, 23.483], [7.948, 1.586, 14.527], [2.359, 8.802, 23.057], [7.74, 9.125, 15.184], [0.708, 9.877, 17.768], [0.605, 2.26, 23.439], [2.33, 5.72, 17.947], [9.687, 3.303, 16.876], [4.396, 0.902, 19.795], [5.862, 7.556, 21.468], [3.932, 8.749, 19.077], [0.078, 10.423, 15.869], [5.265, 8.238, 14.385], [0.664, 8.925, 19.568], [7.219, 3.76, 18.754], [4.113, 7.51, 23.42], [5.938, 6.762, 17.713], [5.726, 2.461, 19.312], [2.36, 10.278, 21.673], [7.507, 1.22, 19.83], [1.009, 3.533, 18.888], [4.11, 6.142, 21.947], [4.139, 10.509, 18.011], [7.254, 7.499, 12.339], [9.572, 7.614, 15.674], [10.409, 5.32, 12.869], [2.928, 10.015, 14.086], [4.415, 1.093, 12.214], [9.366, 3.018, 19.227], [6.074, 3.276, 12.736], [4.631, 3.433, 14.951], [1.495, 8.145, 17.273], [0.359, 5.963, 15.002], [0.817, 4.756, 16.676], [7.626, 6.318, 19.738], [2.853, 2.181, 13.468], [7.033, 9.537, 13.114], [7.691, 8.799, 19.804], [0.627, 6.285, 19.872], [4.323, 9.344, 16.29], [1.808, 1.095, 15.041], [6.516, 5.423, 13.696], [6.92, 3.95, 16.048]]}, "notes_on_the_results": {"known_limit": "Where our DFT code holds a lanthanide's 4f shell in the core, it uses pslibrary's PAW files with an added f projector. That projector was set by agreement with VASP, so a repeat in VASP isn't wholly independent. "}, "run_times": ["melt and quench of 2 cells with the learned potential PET-MAD, 64 runs (164 atoms): 2,799 to 5,466 s each on 4 vCPUs (AMD EPYC, Intel Xeon).", "r²SCAN relaxation in our DFT code, 128 runs (164 atoms): 192 to 1,588 s each on 16 vCPUs (AMD EPYC, Intel Xeon).", "HSE06 single point in our DFT code, 4 runs (164 atoms): 889 to 1,066 s each on 16 vCPUs (Intel Xeon)."]}